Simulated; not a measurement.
{"formula": "HfTiCu2Ge4", "space_group": "P4mm", "property": "electric field gradients and quadrupole couplings", "method": {"name": "r²SCAN", "program": "dft", "known_error": "In our tests on 74 crystals, 83 quadrupole couplings of various elements lay typically 10% from the measured ones, and within 25% four times in five, though small ones can be far off."}, "notes": ["The gradients are for atoms at rest. Vzz is the tensor's principal value of largest size. A coupling is the size of eQVzz/h, for the isotope's tabulated quadrupole moment Q (Stone, IAEA, INDC(NDS)-0833, 2021). A site's number counts its element's sites in the structure's order.", "Spin–orbit coupling is left out, which can move the gradients at and beside Hf. In our tests it moved some heavy elements' by next to nothing, and Bi's in Bi₂Se₃ by over half."], "caution": "Some of these results are doubtful; see the notes after them.", "structure": {"cell": {"a": 3.723, "c": 8.948}, "sites": [["Hf", "1a", 0, 0, 0], ["Ti", "1b", 0.5, 0.5, 0.4712], ["Cu", "2c", 0.5, 0, 0.7283], ["Ge", "1a", 0, 0, 0.5486], ["Ge", "1b", 0.5, 0.5, 0.9084], ["Ge", "2c", 0.5, 0, 0.2435]], "relaxed_in": "r²SCAN", "starting_structure": "a calculated one from the Open Quantum Materials Database"}, "values": {"sites": {"Hf": {"Vzz_1e21_V_per_m2": 1.75, "asymmetry": 0.0, "isotope": "177Hf", "quadrupole_coupling_size_MHz": 142, "highest_NQR_line_MHz": 30.5}, "Ti": {"Vzz_1e21_V_per_m2": -1.16, "asymmetry": 0.0, "isotope": "49Ti", "quadrupole_coupling_size_MHz": 6.93, "highest_NQR_line_MHz": 1.48}, "Cu": {"Vzz_1e21_V_per_m2": 1.13, "asymmetry": 0.67, "Vzz_axis": "along c", "isotope": "63Cu", "quadrupole_coupling_size_MHz": 5.99, "highest_NQR_line_MHz": 3.21}, "Ge1": {"Vzz_1e21_V_per_m2": 9.72, "asymmetry": 0.0, "isotope": "73Ge", "quadrupole_coupling_size_MHz": 46.1, "highest_NQR_line_MHz": 7.68}, "Ge2": {"Vzz_1e21_V_per_m2": 10.5, "asymmetry": 0.0, "isotope": "73Ge", "quadrupole_coupling_size_MHz": 49.6, "highest_NQR_line_MHz": 8.27}, "Ge3": {"Vzz_1e21_V_per_m2": -11.1, "asymmetry": 0.1, "isotope": "73Ge", "quadrupole_coupling_size_MHz": 52.4, "highest_NQR_line_MHz": 8.72}}}, "ground_state": {"method": "r²SCAN", "program": "dft", "energy_above_hull_meV_per_atom": 14, "magnetic_order": "none"}, "notes_on_the_results": {"notes": ["By Löwdin's projections, Cu's d orbitals hold 9.70 electrons, and dxy + dx²−y² − (dxz + dyz)/2 − dz² is +0.03, with z along the axis of Vzz. These counts move charge from anions to cations, so they compare only between sites with like neighbours, and to about 0.03 electron. A positive imbalance makes Vzz more positive, but uneven p orbitals, which aren't counted, often outweigh it.", "At Hf, Ti, Ge1, Ge2 and Ge3, a coarser mesh of k-points may change the gradient by up to a quarter, or by 0.04 × 10²¹ V/m² where it is small."]}, "run_times": {"this_property": ["r²SCAN single point with electric field gradients (8 atoms, 3,072 k-points): 35 s on 16 vCPUs (AMD EPYC).", "r²SCAN single point with electric field gradients (8 atoms, 1,440 k-points): 57 s on 4 vCPUs (AMD EPYC).", "r²SCAN single point (8 atoms, 726 k-points): 43 s on 4 vCPUs (AMD EPYC).", "Together these used 16 vCPU-minutes."]}}